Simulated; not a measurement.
{"formula": "Y2ScMgO", "space_group": "P4/mmm", "property": "relaxed structure and formation energy", "method": {"name": "r²SCAN", "program": "dft", "known_error": "On compounds other than oxides and halides in our tests, it missed measured formation enthalpies by 0.06 eV per atom and volumes by 1.6% on average. Its competing phases and elements may have used any of our builds. Put on one zero, their energies agreed within 0.13 meV per atom in nine of ten, but about one magnetic run in fifty ended in another state."}, "notes": ["A learned potential took the relaxation's first steps, and DFT finished it. No distortion of lower symmetry was looked for, except any that an order of spins or orbitals brings, so the crystal may be unstable against one.", "The hull is built from a list of measured and predicted phases of these elements, in the same method. Most of those were relaxed by a learned potential and then loosely by DFT, which in a few left the potential's cell as it was.", "In our tests the cohesive energies of 22 transition metals missed by 0.4 eV per atom on average, and a compound carries its elements' errors in proportion.", "The states at the Fermi level are averaged over about 0.1 eV.", "Our list of phases has no other structure of this formula, so none was compared."], "structure": {"cell": {"a": 4.87, "c": 4.442}, "sites": [["Y", "2e", 0, 0.5, 0.5], ["Sc", "1a", 0, 0, 0], ["Mg", "1c", 0.5, 0.5, 0], ["O", "1b", 0, 0, 0.5]], "relaxed_in": "r²SCAN", "before_relaxation": {"source": "a calculated one from the Alexandria database", "space_group": "P4/mmm", "cell": {"a": 4.919, "c": 4.401}, "sites": [["Y", "2e", 0, 0.5, 0.5], ["Sc", "1a", 0, 0, 0], ["Mg", "1c", 0.5, 0.5, 0], ["O", "1b", 0, 0, 0.5]]}}, "values": {"formation_energy_eV_per_atom": -1.301, "energy_above_hull_meV_per_atom": 35, "cohesive_energy_eV_per_atom": 4.66, "band_gap_eV": 0.0, "states_at_fermi_level_per_eV_per_atom": 0.76, "unenhanced_sommerfeld_coefficient_mJ_per_K2_per_mol_of_atoms": 1.79, "density_g_per_cm3": 4.15, "volume_Å3_per_atom": 21.08, "magnetic_order": "none", "dimensions_of_bonding": 3, "is_polar": false, "nearest_neighbours_Å": {"Sc–O": 2.22, "Y–O": 2.44, "Y–Mg": 3.3}, "neighbours": {"Y": "2 O at 2.44 Å (180° apart), 4 Sc at 3.30 Å, 4 Mg at 3.30 Å and 4 Y at 3.44 Å", "Sc": "2 O at 2.22 Å (180° apart), 8 Y at 3.30 Å and 4 Mg at 3.44 Å", "Mg": "8 Y at 3.30 Å and 4 Sc at 3.44 Å [cuboctahedron]", "O": "2 Sc at 2.22 Å and 4 Y at 2.44 Å [OSc₂Y₄ octahedron]"}, "lowest_mixture_of_other_formulas": [{"formula": "YMg", "space_group": "Pm-3m", "share_of_atoms": 0.4, "formation_energy_eV_per_atom": -0.112, "structure_is_from": "the Materials Project"}, {"formula": "Y3ScO6", "space_group": "R-3", "share_of_atoms": 0.333, "formation_energy_eV_per_atom": -3.873, "structure_is_by_analogy": true}, {"formula": "Sc", "share_of_atoms": 0.167}, {"formula": "Y", "share_of_atoms": 0.1}], "energy_above_that_mixture_meV_per_atom": 35}, "notes_on_the_results": {"notes": ["The formation energy is relative to hcp Y (ferromagnetic in r²SCAN, unlike the real metal; the moments lower that metal by about 40 meV per Y atom), hcp Sc (ferromagnetic in r²SCAN, unlike the real metal; the moments lower that metal by about 40 meV per Sc atom), hcp Mg and O₂ molecules.", "No lower state came from starting with parallel or opposed spins. The first, coarse run had moments, which died in the relaxation."]}, "run_times": {"relaxation_and_ground_state": ["The learned potential PET-MAD, first guess at the structure, which DFT may not use (5 atoms): 15 s on 4 vCPUs (AMD EPYC).", "r²SCAN single point, 10 runs: from 5 s (5 atoms, 288 k-points, light settings) to 17 s (10 atoms, 144 k-points, spin-polarised, light settings) on 4 vCPUs (AMD EPYC), summing to 97 s.", "r²SCAN relaxation, 2 runs (5 atoms, 360 k-points, spin-polarised, 8 steps): 26 to 34 s each on 4 vCPUs (AMD EPYC).", "r²SCAN single point with band energies (5 atoms, 384 k-points, bands at 207 k-points): 8 s on 4 vCPUs (AMD EPYC).", "Together these used 12 vCPU-minutes."]}}